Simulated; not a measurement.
{"formula": "Sr2CoUO6", "space_group": "P2_1/c", "property": "electric field gradients and quadrupole couplings", "method": {"name": "r²SCAN+U (U = 2.3 eV on Co and 1 eV on uranium)", "program": "dft", "known_error": "In our tests on 74 crystals, none a known magnet or with a U, 83 quadrupole couplings lay typically 10% from the measured ones, but small ones can be far off, and in four salts with nearly degenerate d orbitals Fe's Mössbauer splittings were mostly 1.6 to 3 times too large."}, "notes": ["The gradients are for atoms at rest. Vzz is the tensor's principal value of largest size. A coupling is the size of eQVzz/h, for the isotope's tabulated quadrupole moment Q (Stone, IAEA, INDC(NDS)-0833, 2021). A site's number counts its element's sites in the structure's order.", "Spin–orbit coupling is left out, which can move the gradients at and beside U. In our tests it moved some heavy elements' by next to nothing, and Bi's in Bi₂Se₃ by over half.", "The gradients are those of the magnetic state, whose order, uneven filling of the orbitals or slight distortion can give a site a gradient or an asymmetry that the structure's symmetry forbids. Where it makes a site's atoms differ, the largest is given. An NQR line leaves out the hyperfine field of that order, which would split it.", "The remaining notes are on the crystal's structure and ground state.", "In our tests on oxides, the gap in r²SCAN with a U missed measured ones by 0.5 eV on average, and was about as often too wide as too narrow.", "With spin–orbit coupling a gap in r²SCAN+U is usually too narrow, so it needn't be nearer the real one than the gap without.", "r²SCAN+U can choose the wrong magnetic order, or give one to a crystal that really has none."], "caution": "The crystal's structure or ground state is in some doubt; see the notes after the results.", "structure": {"cell": {"a": 5.793, "b": 5.839, "c": 10.008, "beta": 125.15}, "sites": [["Sr", "4e", 0.2402, 0.0365, 0.7486], ["Co", "2a", 0, 0, 0], ["U", "2d", 0.5, 0, 0.5], ["O", "4e", 0.1773, 0.2111, 0.4618], ["O", "4e", 0.2476, 0.7164, 0.4578], ["O", "4e", 0.3285, 0.0203, 0.252]], "relaxed_in": "r²SCAN+U (U = 2.3 eV on Co and 1 eV on uranium)", "starting_structure": "a calculated one from the Materials Project"}, "values": {"sites": {"Sr": {"Vzz_1e21_V_per_m2": -4.41, "asymmetry": 0.47, "isotope": "87Sr", "quadrupole_coupling_size_MHz": 32.5, "highest_NQR_line_MHz": 5.32}, "Co": {"Vzz_1e21_V_per_m2": 9.53, "asymmetry": 0.16, "Vzz_axis": "at 58° to its shortest bond (to O)", "isotope": "59Co", "quadrupole_coupling_size_MHz": 96.7, "highest_NQR_line_MHz": 20.7}, "U": {"Vzz_1e21_V_per_m2": null}, "O1": {"Vzz_1e21_V_per_m2": 2.25, "asymmetry": 0.38, "isotope": "17O", "quadrupole_coupling_size_MHz": 1.39, "highest_NQR_line_MHz": 0.407}, "O2": {"Vzz_1e21_V_per_m2": 2.33, "asymmetry": 0.35, "isotope": "17O", "quadrupole_coupling_size_MHz": 1.44, "highest_NQR_line_MHz": 0.422}, "O3": {"Vzz_1e21_V_per_m2": 2.42, "asymmetry": 0.32, "isotope": "17O", "quadrupole_coupling_size_MHz": 1.5, "highest_NQR_line_MHz": 0.441}}}, "ground_state": {"method": "r²SCAN+U", "program": "dft", "energy_above_hull_meV_per_atom": 12, "magnetic_order": "antiferromagnetic"}, "notes_on_the_results": {"notes": ["In 10²¹ V/m², Vzz comes out as +5.83 (asymmetry 0.78) at U. That isn't given as a value, since the f shell may be partly filled, and this calculation can't be relied on for which of its orbitals are filled.", "By Löwdin's projections, Co's d orbitals hold 7.20 electrons, and dxy + dx²−y² − (dxz + dyz)/2 − dz² is +0.35, with z along the axis of Vzz. These counts move charge from anions to cations, so they compare only between sites with like neighbours, and to about 0.03 electron. A positive imbalance makes Vzz more positive, but uneven p orbitals, which aren't counted, often outweigh it.", "The remaining notes are on the crystal's structure and ground state.", "The electrons with a U may settle in several states, and this is the lowest that a search found in this cell."]}, "run_times": {"this_property": ["r²SCAN+U single point with electric field gradients (20 atoms, 150 k-points, spin-polarised): 44 s on 16 vCPUs (AMD EPYC).", "r²SCAN+U single point (20 atoms, 150 k-points, spin-polarised): 58 s on 16 vCPUs (AMD EPYC).", "Together these used 27 vCPU-minutes."]}}